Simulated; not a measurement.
{"formula": "CaMgIn", "space_group": "P6_3/mmc", "property": "orbital make-up of the electronic states", "method": {"name": "r²SCAN, with Löwdin's projections of the states", "program": "our DFT code", "known_error": "In our tests on 61 crystals, our DFT code and VASP agreed within 0.05 eV on a centre and 1 point on a share nine times in ten, but another choice of orbitals often changes a share by 10 to 60% of itself, and typically moves a centre by 0.1 eV, or by 0.3 for an early metal's d and 0.7 for a metal's p."}, "notes": ["Our DFT code projects the states on free atoms' orbitals, made orthogonal by Löwdin's method, and our own script averages over energy, so counts and shares are approximate.", "A shell's centre is the mean energy of the middle 80% of its filled states, over all its element's atoms, and its marks are the means around their 10% and 90% points. Its count includes its share of the bonds, so a formally empty shell has one too.", "Energies are from the Fermi level, and states are counted down to −17 eV. A shell may have gaps between its marks, so its centre is a mean and needn't be a level. Weight in a distant band can pull a mark far out, and the centre too.", "Densities of states are of both spins, and are converged to about 5%, except beside narrow peaks and in dips. Those at the Fermi level are averaged over about 0.1 eV, so beside a steep edge they take in its tail.", "The rest of the states lies in shells that aren't named, such as most elements' outer s, or in no orbital, as between the atoms. Most metals' empty p shells aren't projected on, so their neighbours' counts and shares take in part of that weight.", "The empty d shell of Ca is projected on for the shares, and not for the counts.", "The d shell of Ca is wide enough to take in part of the neighbours' states, so its weight at the Fermi level can be too high.", "These states are calculated without spin–orbit coupling, which would split In 5p."], "values": {"filled_shells": {"In 5s": {"electrons_per_atom": 1.6, "centre_eV": -5.49, "lower_mark_eV": -6.7, "upper_mark_eV": -2.4}, "In 5p": {"electrons_per_atom": 3.6, "centre_eV": -1.57, "lower_mark_eV": -3.4, "upper_mark_eV": -0.4}}, "states_at_the_fermi_level_per_eV_per_atom": 0.41, "mean_states_per_eV_per_atom_in_ranges_from_the_fermi_level": {"−1.5 to 0 eV": 0.56, "−0.3 to 0 eV": 0.41, "0 to 0.3 eV": 0.49, "0 to 1.5 eV": 0.41}, "shares_at_the_fermi_level_percent": {"In 5p": 54, "Ca 3d": 33, "In 5s": 1, "the rest": 12}, "states_at_the_fermi_level_per_eV_per_atom_of_its_element": {"Ca 3d": 0.4, "In 5s": 0.015, "In 5p": 0.66}}, "structure": {"cell": {"a": 5.057, "c": 7.274}, "sites": [["Ca", "2a", 0, 0, 0], ["Mg", "2c", "1/3", "2/3", 0.25], ["In", "2d", "1/3", "2/3", 0.75]], "relaxed_in": "r²SCAN", "starting_structure": "a calculated one from the Alexandria database"}, "ground_state": {"method": "r²SCAN", "program": "our DFT code", "energy_above_hull_meV_per_atom": 17, "magnetic_order": "none"}, "notes_on_the_results": {"notes": ["Within 1.5 eV of the Fermi level the density of states, per eV and atom and averaged over about 0.1 eV, is highest (0.67) at −0.80 eV. It stays above half of that from −1.93 to +0.68 eV, which reaches beyond those 1.5 eV. Within 1.5 eV of the Fermi level it is lowest (0.30) at +0.80 eV.", "The remaining notes are on the crystal's structure and ground state.", "The crystal lies 17 meV per atom above another structure of this formula, one from OQMD in space group P-62m."]}, "run_times": {"this_property": ["Our DFT code, r²SCAN single point with density of states, 2 runs (6 atoms, 320 k-points, 2,025-point k-mesh for the density of states): 30 to 38 s each on 4 vCPUs (Intel Xeon).", "Of these, the runs added for the analysis of the shells (methods run: r²SCAN) used 2.5 vCPU-minutes.", "Of these, the runs added for the analysis of the Fermi level (methods run: r²SCAN) used 2.0 vCPU-minutes.", "A calculation may also rest on runs that weren't added for it."]}}